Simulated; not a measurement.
{"formula": "BaP5", "space_group": "P2_1/m", "property": "band gap", "method": {"name": "HSE06, without phonons or spin–orbit coupling", "program": "dft", "known_error": "In our tests HSE06 closed several narrow gaps, of up to 0.3 eV, and an optical one of 0.75 eV. A zero can also be false where the real crystal has a lower symmetry."}, "values": {"band_gap_eV": 0.0}, "structure": {"cell": {"a": 5.315, "b": 9.767, "c": 5.808, "beta": 105.8}, "sites": [["Ba", "2e", 0.066, 0.25, 0.3867], ["P", "2e", 0.3207, 0.25, 0.947], ["P", "4f", 0.3359, 0.5575, 0.4001], ["P", "4f", 0.3868, 0.5896, 0.0365]], "relaxed_in": "r²SCAN+rVV10", "starting_structure": "a calculated one from the Alexandria database"}, "ground_state": {"method": "r²SCAN+rVV10", "program": "dft", "energy_above_hull_meV_per_atom": 82, "band_gap_eV": 0.0, "magnetic_order": "none"}, "run_times": {"this_property": ["HSE06 single point with band energies (12 atoms, 48 k-points, bands at 6 k-points): 16 s on 16 vCPUs (AMD EPYC)."]}}